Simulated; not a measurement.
{"material": "amorphous Al₇₅La₁₈Hf₇ oxide", "family": "amorphous high-κ oxides", "design": {"base": "Al", "second": "Hf", "second_percent": 7, "third": "La", "third_percent": 18, "fourth": null, "fourth_percent": 0, "nitrogen": 0}, "nominal_atomic_percent": {"Al": 29.59, "Hf": 2.76, "La": 7.1, "O": 60.55}, "method": "One cell of this glass, which learned potentials quenched from the melt and DFT then relaxed. One cell's values scatter about the glass's. Springs kept the hot anions from pairing. So fast a quench leaves more disorder than a real glass has, and the composition may really crystallise or unmix. VASP then calculated the cells in r²SCAN+rVV10 at one k-point, without spin. A cell counts as relaxed if no force is over 0.15 eV/Å. A learned potential proposes how the ions follow a strain or a field, and directions in which it slides are pinned. That can leave one cell's modulus a fifth too high. The moduli are Voigt's averages, an upper bound. Neighbours are counted within 1.32 times the cation's usual distance to its three nearest anions, and their means are over the cations. The mean bond length averages each kind of bond's median. The formation energy is from the elements' crystals and molecules, whose runs had their own cutoff and k-meshes, with no correction. The electrons' responses are plain r²SCAN's. The spectrum is of independent electrons on a finer mesh, with the empty bands raised by HSE06's shift. Tauc's line is fitted where α is 30,000 to 200,000 per cm, and no gap is given where it ends well below the cells' lowest transitions. The index is at 633 nm, from ε∞ in a finite field, with that spectrum's dispersion.", "check_against_measurements": {"summary": "Against measurements on dense films and bulk glasses of oxides and oxynitrides, this method's mean error, and its root-mean-square error in a change, were: density 1% low and 5% (45 cases); Young's modulus 18% low and 21% (29 cases); index 1% high and 3% (34 cases); dielectric constant κ 3% low and 37% (76 cases); Tauc gap 13% low and 23% (31 cases, and 1 with no value). Over amorphous materials of all sorts, they were 1% high and 2% for 50 bond lengths, and 1% high and 13% for 53 coordination numbers. No formation energy or thermal conductivity was compared.", "properties": {"density": {"bar": "met", "least_change_taken_as_resolved": "12%"}, "Young's modulus": {"bar": "missed, with an error in a change of 21% (23% among films), against a bar of 11% and 64% for predicting no change", "least_change_taken_as_resolved": "26%"}, "refractive index": {"bar": "missed, with an error in a change of 4.1% among films, against a bar of 3.5% and 19% for predicting no change", "least_change_taken_as_resolved": "7%"}, "dielectric constant κ": {"bar": "missed, with an error in a change of 37% (45% among films), against a bar of 15% and 90% for predicting no change", "least_change_taken_as_resolved": "57%"}, "Tauc gap": {"bar": "missed, with an error in a change of 23%, against a bar of 9% and 39% for predicting no change", "least_change_taken_as_resolved": "26%"}, "mean bond length": {"bar": "missed, with an error in a change of 2.7% among films, against a bar of 2% and 22% for predicting no change", "least_change_taken_as_resolved": "4%"}, "mean coordination number": {"bar": "missed, with an error in a change of 13% (15% among films), against a bar of 10% and 69% for predicting no change", "least_change_taken_as_resolved": "17%"}}}, "atoms_in_the_cell": {"Al": 29, "Hf": 3, "La": 7, "O": 60}, "density_g_per_cm3": 4.695, "youngs_modulus_gpa": 144.508, "mean_coordination": 5.436, "mean_bond_length_angstrom": 2.036, "formation_energy_ev_per_atom": -3.385, "static_dielectric_constant": 14.466, "refractive_index": 1.822, "tauc_gap_ev": 6.236, "bulk_modulus_gpa": 108.122, "shear_modulus_gpa": 56.57, "electronic_dielectric_constant": 3.258, "hse06_gap_between_levels_at_gamma_ev": 5.893, "failures": [], "structure_from_the_learned_potential": {"cubic_cell_side_angstrom": 10.492, "positions_angstrom": {"Al": [[5.956, 5.671, 7.408], [1.105, 0.85, 10.457], [4.206, 1.943, 6.128], [8.401, 2.94, 9.842], [0.548, 9.881, 2.247], [5.535, 7.908, 9.134], [2.833, 6.76, 2.45], [3.341, 6.068, 10.185], [0.84, 5.668, 8.331], [5.79, 0.686, 9.039], [6.15, 1.039, 4.156], [3.722, 1.841, 10.423], [4.148, 8.896, 4.452], [5.256, 6.478, 5.088], [9.789, 2.655, 1.664], [9.751, 4.114, 6.931], [5.617, 4.122, 9.404], [10.059, 3.191, 4.333], [3.303, 10.089, 7.909], [10.281, 9.983, 7.735], [5.054, 4.989, 2.308], [9.442, 0.2, 5.06], [8.771, 6.999, 8.769], [6.819, 7.213, 1.169], [2.458, 3.452, 8.615], [3.134, 7.477, 7.245], [1.893, 10.061, 5.385], [6.604, 2.304, 1.31], [8.456, 8.472, 3.351]], "Hf": [[7.504, 2.075, 6.982], [1.285, 8.41, 10.029], [2.035, 1.825, 3.153]], "La": [[2.499, 4.628, 5.42], [10.409, 7.081, 5.264], [7.14, 4.252, 4.127], [7.026, 9.177, 6.681], [10.246, 5.971, 1.396], [8.382, 9.946, 0.114], [4.768, 9.933, 1.626]], "O": [[3.738, 5.546, 1.376], [10.302, 8.7, 1.098], [8.854, 3.229, 8.168], [2.836, 8.534, 5.604], [1.967, 7.068, 0.917], [0.807, 3.38, 2.843], [3.263, 1.597, 1.623], [0.084, 4.618, 5.276], [9.181, 6.861, 3.195], [4.995, 5.826, 9.233], [5.326, 7.834, 0.393], [5.792, 2.451, 5.233], [9.615, 9.855, 3.356], [4.316, 6.212, 6.606], [1.599, 6.329, 3.593], [5.585, 0.997, 7.253], [6.893, 3.693, 0.012], [0.926, 3.965, 7.633], [8.854, 3.277, 3.027], [3.781, 8.158, 2.911], [4.474, 8.683, 7.732], [7.431, 1.445, 8.96], [6.87, 7.087, 8.107], [9.135, 8.657, 8.189], [5.519, 1.375, 0.215], [9.052, 0.574, 6.924], [4.099, 3.359, 9.682], [8.467, 8.497, 5.127], [3.002, 0.536, 6.428], [2.011, 2.073, 9.688], [9.516, 5.833, 7.51], [3.435, 3.204, 7.126], [4.694, 0.022, 4.144], [6.52, 5.93, 2.283], [8.362, 1.796, 0.836], [6.501, 0.935, 2.477], [0.153, 1.556, 4.643], [6.282, 3.975, 7.779], [6.435, 9.513, 9.23], [2.925, 7.463, 9.132], [7.6, 0.611, 5.06], [1.646, 9.437, 8.181], [4.448, 5.437, 3.946], [3.962, 0.382, 9.303], [5.695, 3.398, 2.384], [9.771, 3.797, 0.311], [8.13, 7.01, 10.48], [1.983, 9.943, 0.699], [7.268, 8.696, 2.067], [1.818, 10.248, 3.569], [2.134, 5.022, 9.436], [0.058, 6.799, 9.517], [0.354, 1.144, 1.577], [6.691, 5.776, 5.765], [5.593, 8.143, 4.997], [3.134, 2.472, 4.617], [10.356, 0.137, 9.462], [8.665, 3.236, 5.699], [1.645, 6.528, 6.967], [0.296, 9.648, 5.943]]}}, "structure_relaxed_by_dft": {"cubic_cell_side_angstrom": 10.475, "positions_angstrom": {"Al": [[5.943, 5.664, 7.402], [1.116, 0.852, 10.452], [4.198, 1.95, 6.107], [8.4, 2.938, 9.822], [0.57, 9.851, 2.239], [5.498, 7.889, 9.121], [2.833, 6.751, 2.436], [3.344, 6.078, 10.179], [0.832, 5.671, 8.319], [5.777, 0.686, 9.042], [6.146, 1.037, 4.126], [3.71, 1.854, 10.413], [4.139, 8.894, 4.432], [5.244, 6.475, 5.078], [9.787, 2.657, 1.665], [9.739, 4.11, 6.921], [5.613, 4.111, 9.387], [10.033, 3.181, 4.326], [3.311, 10.091, 7.895], [10.255, 9.964, 7.721], [5.028, 4.944, 2.314], [9.415, 0.183, 5.05], [8.736, 6.995, 8.754], [6.796, 7.175, 1.166], [2.46, 3.464, 8.607], [3.131, 7.492, 7.225], [1.884, 10.056, 5.387], [6.609, 2.293, 1.31], [8.436, 8.45, 3.342]], "Hf": [[7.487, 2.075, 6.973], [1.299, 8.406, 9.997], [2.013, 1.822, 3.156]], "La": [[2.501, 4.626, 5.437], [10.418, 7.079, 5.235], [7.127, 4.253, 4.124], [7.007, 9.173, 6.68], [10.244, 5.963, 1.386], [8.371, 9.93, 0.134], [4.754, 9.91, 1.597]], "O": [[3.717, 5.503, 1.38], [10.294, 8.664, 1.098], [8.858, 3.208, 8.153], [2.834, 8.528, 5.594], [1.998, 7.065, 0.894], [0.786, 3.381, 2.825], [3.23, 1.602, 1.617], [0.086, 4.613, 5.263], [9.144, 6.827, 3.194], [4.992, 5.812, 9.195], [5.285, 7.77, 0.398], [5.788, 2.439, 5.228], [9.619, 9.814, 3.347], [4.308, 6.219, 6.596], [1.584, 6.343, 3.574], [5.569, 0.991, 7.253], [6.889, 3.689, 0.016], [0.935, 3.968, 7.614], [8.817, 3.237, 3.023], [3.781, 8.146, 2.895], [4.483, 8.695, 7.707], [7.415, 1.442, 8.951], [6.86, 7.087, 8.1], [9.098, 8.653, 8.179], [5.502, 1.396, 0.218], [9.028, 0.568, 6.917], [4.089, 3.368, 9.669], [8.458, 8.506, 5.119], [2.994, 0.551, 6.416], [2.0, 2.079, 9.666], [9.496, 5.824, 7.513], [3.436, 3.209, 7.117], [4.683, 0.036, 4.128], [6.489, 5.898, 2.281], [8.369, 1.794, 0.827], [6.517, 0.893, 2.445], [0.147, 1.544, 4.621], [6.286, 3.963, 7.764], [6.4, 9.495, 9.283], [2.956, 7.471, 9.111], [7.591, 0.622, 5.042], [1.659, 9.411, 8.139], [4.437, 5.412, 3.951], [3.944, 0.383, 9.31], [5.689, 3.358, 2.402], [9.762, 3.806, 0.311], [8.109, 6.974, 10.464], [1.978, 9.919, 0.719], [7.249, 8.66, 2.054], [1.83, 10.23, 3.574], [2.136, 5.038, 9.416], [0.059, 6.815, 9.496], [0.351, 1.135, 1.582], [6.677, 5.769, 5.759], [5.585, 8.139, 4.979], [3.126, 2.486, 4.605], [10.372, 0.103, 9.452], [8.657, 3.232, 5.691], [1.641, 6.536, 6.962], [0.289, 9.635, 5.938]]}}, "run_times": ["melt and quench on the learned potential PET-MAD-S 1.6 (with VASP's single points, to correct its pressure), 6 runs (96 to 99 atoms): 6,778 to 10,557 s each on 4 vCPUs (AMD EPYC).", "r²SCAN+rVV10 relaxation in VASP, 6 runs (96 to 99 atoms): 262 to 1,161 s each on 16 vCPUs (AMD EPYC, Intel Xeon).", "r²SCAN response to a field in VASP, 4 runs (96 to 99 atoms): 1,469 to 3,063 s each on 16 vCPUs (AMD EPYC).", "r²SCAN+rVV10 force constants in VASP, 4 runs (96 to 99 atoms): 520 to 997 s each on 16 vCPUs (AMD EPYC, Intel Xeon).", "r²SCAN+rVV10 elastic constants in VASP, 6 runs (96 to 99 atoms): 755 to 1,351 s each on 16 vCPUs (AMD EPYC).", "HSE06 levels in VASP, 4 runs (96 to 99 atoms): 114 to 240 s each on 16 vCPUs (AMD EPYC, Intel Xeon).", "r²SCAN optical spectrum in VASP, 4 runs (96 to 99 atoms): 716 to 1,004 s each on 16 vCPUs (AMD EPYC)."]}